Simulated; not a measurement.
{"formula": "MnRuSi2", "space_group": "P4/mmm", "property": "plasma frequency and Fermi velocity", "method": {"name": "r²SCAN", "program": "The DFT code and BoltzTraP2 26.3.1", "known_error": "In our tests on 28 metals, its plasma frequencies missed the measured ones by 13% in the median and were mostly too high, most of all in the magnets Fe and FeSn, at 1.7 and 2.6 times the measured."}, "notes": ["BoltzTraP2 interpolated the bands from 2465 irreducible k-points. The sums over the Fermi surface are at 300 K, without spin–orbit coupling. The plasma frequency is Drude's, unscreened. All electrons are taken to have one mean free path λ, which isn't calculated. Correlations that make electrons heavier are left out.", "These are the figures of the magnetic order that is given, and can change much with that order.", "The remaining notes are on the crystal's structure and ground state.", "r²SCAN can give a metal moments that are too large, or that the real one lacks, and can choose the wrong order."], "values": {"plasma_frequency_eV": 6.0, "rms_fermi_velocity_1e5_m_per_s": 6.19, "resistivity_times_mean_free_path_1e-16_ohm_m2": 9.46, "lowest_plasma_frequency_eV": 5.43, "highest_plasma_frequency_eV": 6.26, "resistivity_times_mean_free_path_along_best_axis_1e-16_ohm_m2": 9.13, "resistivity_times_mean_free_path_along_worst_axis_1e-16_ohm_m2": 10.2, "spin_polarisation_of_current_percent": -15}, "structure": {"cell": {"a": 2.846, "c": 5.669}, "sites": [["Mn", "1a", 0, 0, 0], ["Ru", "1b", 0, 0, 0.5], ["Si", "2h", 0.5, 0.5, 0.233]], "relaxed_in": "r²SCAN", "starting_structure": "a calculated one from the Alexandria database"}, "ground_state": {"method": "r²SCAN", "program": "dft", "energy_above_hull_meV_per_atom": 129, "magnetic_order": "ferromagnetic"}, "notes_on_the_results": {"notes": ["The plasma frequency is 6.26 eV in the ab plane and 5.43 along c, with a root mean square of 6.00.", "The resistivity times λ is 9.13 × 10⁻¹⁶ Ω m² in the ab plane and 10.2 along c, with a harmonic mean of 9.46.", "The mean plasma frequency is 3.92 eV for the majority spin and 4.54 eV for the minority spin, which add in squares. In these sums the two spins have 0.09 and 0.32 states per eV and atom, with root-mean-square velocities of 8.61 and 5.31 × 10⁵ m/s. With one relaxation time, the current's spin polarisation is 15%, in favour of the minority spin."]}, "run_times": {"this_property": ["r²SCAN single point with band energies, 8 runs (4 atoms, 4,608 k-points, spin-polarised): from 7 s (bands at 1,233 k-points) to 10 s (bands at 1,232 k-points) on 16 vCPUs, summing to 70 s.", "BoltzTraP2, band interpolation and Boltzmann transport, 4 runs (4 atoms, 9 bands): from 20 s (369 irreducible k-points) to 62 s (2,465 irreducible k-points) on 4 vCPUs (AMD EPYC), summing to 2.2 min.", "Together these used 27 vCPU-minutes."]}}